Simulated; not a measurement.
{"formula": "Hf4CoZn3", "space_group": "P4/mmm", "property": "magnetocrystalline anisotropy and orbital moments", "method": {"name": "r²SCAN with spin–orbit coupling, in the projected form, by second variation, summed by tetrahedra", "program": "dft", "known_error": "On 20 ferromagnetic metals in our tests, given their measured structures and orders, it had the measured easy direction for 16 and the anisotropy constant within a factor of two for 10, but another order can reverse its sign. r²SCAN has no unique form for spins that can tilt. On 60 random magnets with small cells, in the DFT code but with smearing, older PAW data and coarser k-meshes, the spin–orbit part in its multicollinear form, which we trust less, differed from the projected form's by a median of 21%, and had the other sign for 6. In the projected form, second variation came within 10% of self-consistent runs for 56 of the 58 of those that had both."}, "notes": ["With so heavy an element, second variation can be a third off a self-consistent result.", "The anisotropy is for 0 K, and includes the dipolar energy. We haven't tested the orbital moments against measurements.", "An element's sites are numbered as they come in the structure.", "The remaining notes are on the crystal's structure and ground state.", "r²SCAN puts the magnetic metals Cr, Fe and Co too low in energy beside many of their compounds, so one that has been made can seem unstable, most of all where that element is among its competing phases.", "r²SCAN can give a metal moments that are too large, or that the real one lacks, and can choose the wrong order."], "caution": "The crystal's structure or ground state is in some doubt; see the notes after the results.", "structure": {"cell": {"a": 3.236, "c": 13.168}, "sites": [["Hf", "2g", 0, 0, 0.118], ["Hf", "2g", 0, 0, 0.3728], ["Co", "1c", 0.5, 0.5, 0], ["Zn", "1d", 0.5, 0.5, 0.5], ["Zn", "2h", 0.5, 0.5, 0.2454]], "relaxed_in": "r²SCAN", "starting_structure": "a calculated one from the Alexandria database"}, "values": {"anisotropy_constant_MJ_per_m3": 0.82, "anisotropy_energy_meV_per_magnetic_atom": 0.7, "easy_axis": "c", "direction_is_clear_of_the_k_point_error": true, "spin_magnetisation_T": 0.12, "orbital_moments_μB": {"spins along c": {"Hf2": -0.01, "Co": 0.077}, "spins along a": {"Hf2": -0.006, "Co": 0.073}}}, "ground_state": {"method": "r²SCAN", "program": "dft", "energy_above_hull_meV_per_atom": 23, "magnetic_order": "ferromagnetic", "kind_of_order_is_decided_in_this_method": false}, "notes_on_the_results": {"notes": ["Spin–orbit coupling is added to the collinear state by second variation. In r²SCAN the spin moments within atomic spheres are Hf2 −0.04, Co 1.59 μB.", "The easy axis is c. Spins at right angles to it, along a, cost 0.70 meV per magnetic atom more, so K = 0.82 MJ/m³, to within about 0.04 from the k-points and how they are summed.", "In meV per magnetic atom, the energy along a less that along c is made of +0.70 from spin–orbit coupling in second variation with smearing, +0.02 from removing the smearing and −0.02 from the dipolar fields between the atoms (without a sample's shape). Half the change in each element's spin–orbit energy is Hf +0.74, Co +0.04, Zn −0.05. That splits what two elements cause together equally between them, and would add up to the first part if second order were exact.", "Orbital moments are means over a site's atoms, projected on orthogonalised (Löwdin) atomic orbitals, in second variation, and positive where parallel to the atom's spin.", "The anisotropy field 2|K|/M would be 17.7 T and the hardness 8.74, but no field, magnetic hardness or energy product is given as a value where μ₀M is under 0.2 T.", "The dipolar part is summed over the spin density of the run without spin–orbit coupling. It leaves out each atom's field on itself, taking an atom to be all the points that lie nearest to it.", "In its projected form, r²SCAN sees the spin density only along the direction that is being tested, so a tilt of the spins away from that direction has no exchange field.", "The finest k-mesh has 2,304 points. The directions' energies are summed on it by tetrahedra, which have no smearing but converge more slowly with the k-mesh. The density, the spin and orbital moments and the elements' shares have a Gaussian smearing of 0.1 eV. The PAW data and the cutoff, of 561 eV, are the defaults of the DFT code.", "The remaining notes are on the crystal's structure and ground state.", "The magnetic order is undecided, since the lowest states are too close to rank with confidence."]}, "run_times": {"this_property": ["r²SCAN single point (8 atoms, 288 k-points, spin-polarised): 21 s on 4 vCPUs (Intel Xeon).", "NumPy and SciPy, dipolar sum over the spin density: 3 s on 4 vCPUs (Intel Xeon).", "r²SCAN single point with force-theorem magnetic anisotropy, continued from the converged state (8 atoms, 288 k-points, 2,304-point k-mesh for the non-self-consistent bands, spin-polarised): 2.5 min on 4 vCPUs (Intel Xeon).", "Together these used 12 vCPU-minutes."]}}